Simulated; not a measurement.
{"formula": "CaB12H12", "space_group": "C2/c", "property": "relaxed structure and formation energy", "method": {"name": "r²SCAN", "program": "dft", "known_error": "On compounds other than oxides and halides in our tests, it missed measured formation enthalpies by 0.06 eV per atom and volumes by 1.6% on average. Its competing phases and elements may have used one too. Put on one zero, their energies agreed within 0.13 meV per atom in nine of ten, but about one magnetic run in fifty ended in another state."}, "notes": ["A learned potential took the relaxation's first steps, and DFT finished it. No distortion of lower symmetry was looked for, except any that an order of spins or orbitals brings, so the crystal may be unstable against one.", "The hull is built from a list of measured and predicted phases of these elements, in the same method. Most of those were relaxed by a learned potential and then loosely by DFT, which in a few left the potential's cell as it was.", "The formation energy leaves out zero-point energy, which matters with so much hydrogen.", "A label such as B1 counts that element's sites, in the structure's order.", "The formation energy is relative to fcc Ca, α-rhombohedral B and H₂ molecules.", "Our list of phases has no other structure of this formula, so none was compared.", "The gap in r²SCAN is typically 20 to 30% too narrow, by our tests."], "caution": "Some of these results are doubtful; see the notes after them.", "structure": {"cell": {"a": 6.923, "b": 12.484, "c": 10.692, "beta": 90.61}, "sites": [["Ca", "4e", 0, 0.1703, 0.25], ["B", "8f", 0.0371, 0.163, 0.9066], ["B", "8f", 0.083, 0.0486, 0.8133], ["B", "8f", 0.0837, 0.2783, 0.8137], ["B", "8f", 0.1558, 0.2337, 0.6639], ["B", "8f", 0.1586, 0.0917, 0.6622], ["B", "8f", 0.2306, 0.163, 0.7995], ["H", "8f", 0.0679, 0.1628, 0.0167], ["H", "8f", 0.1055, 0.3378, 0.1625], ["H", "8f", 0.1448, 0.3599, 0.8573], ["H", "8f", 0.1481, 0.0309, 0.3612], ["H", "8f", 0.2297, 0.4575, 0.3987], ["H", "8f", 0.2347, 0.2155, 0.3988]], "relaxed_in": "r²SCAN", "before_relaxation": {"source": "a calculated one from the Materials Project", "space_group": "C2/c", "cell": {"a": 6.921, "b": 12.494, "c": 10.771, "beta": 90.36}, "sites": [["Ca", "4e", 0, 0.1697, 0.25], ["B", "8f", 0.037, 0.1635, 0.9055], ["B", "8f", 0.083, 0.0491, 0.8127], ["B", "8f", 0.0837, 0.2787, 0.813], ["B", "8f", 0.1561, 0.2341, 0.664], ["B", "8f", 0.1588, 0.0922, 0.6624], ["B", "8f", 0.2306, 0.1634, 0.7987], ["H", "8f", 0.0681, 0.1633, 0.0148], ["H", "8f", 0.1055, 0.3376, 0.164], ["H", "8f", 0.1447, 0.3604, 0.8558], ["H", "8f", 0.1484, 0.0304, 0.3599], ["H", "8f", 0.2291, 0.457, 0.398], ["H", "8f", 0.2341, 0.215, 0.3984]]}}, "values": {"formation_energy_eV_per_atom": -0.361, "energy_above_hull_meV_per_atom": 0, "cohesive_energy_eV_per_atom": 4.54, "band_gap_eV": 5.53, "gap_is_direct": false, "least_direct_gap_eV": 5.56, "density_g_per_cm3": 1.31, "volume_Å3_per_atom": 9.24, "magnetic_order": "none", "dimensions_of_bonding": 3, "is_polar": false, "nearest_neighbours_Å": {"B–H": 1.19, "Ca–H": 2.33}, "neighbours": {"Ca": "10 H at 2.33 to 2.75 Å", "B1, B2, B3, B4, B5 and B6": "1 H at 1.19 to 1.20 Å and 5 B at 1.76 to 1.79 Å", "H1, H2, H4 and H6": "1 B at 1.19 to 1.20 Å and 1 Ca at 2.33 to 2.54 Å", "H3": "1 B at 1.20 Å and 1 Ca at 2.75 Å", "H5": "1 B at 1.19 Å"}, "shortest_distances_of_other_pairs_Å": {"Ca–B": 2.81}, "lowest_mixture_of_other_formulas": [{"formula": "B14H16", "space_group": "C2/c", "share_of_atoms": 0.654, "formation_energy_eV_per_atom": -0.108, "structure_is_by_analogy": true}, {"formula": "Ca(BH4)2", "space_group": "Fddd", "share_of_atoms": 0.18, "formation_energy_eV_per_atom": -0.404, "structure_is_from": "the Materials Project"}, {"formula": "CaB6", "space_group": "Pm-3m", "share_of_atoms": 0.166, "formation_energy_eV_per_atom": -0.477, "structure_is_from": "the Materials Project"}], "energy_above_that_mixture_meV_per_atom": -138}, "measured": ["Measured at 293 K: a = 7.242 Å, b = 11.971 Å, c = 10.744 Å and β = 89.82° (Stavila et al., Journal of Solid State Chemistry, 2010; COD 1563588). The relaxed volume is 0.8% smaller. In the measured cell, the relaxed fractional coordinates put every atom but H within 0.30 Å of its measured place, and every H within 0.50 Å. A measured place of H is often rough, above all where it was found with X-rays, which hardly see H and put it too near the atom that it is bonded to.", "Measured: volume 9.31 Å³/atom (293 K, diffraction)."], "notes_on_the_results": {"notes": ["In a separate calculation of its elastic constants at 0 K, a strain lowered the structure's energy, so it came out mechanically unstable. These values are for it undistorted.", "The relaxed crystal is itself among the listed phases, one from the Materials Project, and the Materials Project or the COD lists a sample in its space group.", "No moments survive from a start with parallel spins.", "The band gap is indirect, from a point near k = (0.17, 0, −0.06) to Γ. At their nearest, the two edges' k-points lie 0.16 Å⁻¹ apart. The least direct gap lies at Γ. Here k is in the reciprocal axes of the conventional cell."]}, "run_times": {"relaxation_and_ground_state": ["The learned potential PET-MAD, first guess at the structure, which DFT may not use (50 atoms): 17 s on 4 vCPUs (AMD EPYC).", "r²SCAN single point (50 atoms, 24 k-points, spin-polarised): 11 s on 16 vCPUs (AMD EPYC).", "r²SCAN relaxation, 2 runs (50 atoms): 10 s (24 k-points, 6 steps) and 14 s (81 k-points, 2 steps) on 16 vCPUs (AMD EPYC).", "r²SCAN single point with band energies, 2 runs (50 atoms, 24 k-points): 10 s (bands at 20 k-points) and 13 s (bands at 54 k-points) on 16 vCPUs (AMD EPYC).", "Together these used 17 vCPU-minutes."]}}